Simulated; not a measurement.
{"formula": "Bi8Se7", "space_group": "P-3m1", "property": "Seebeck coefficient against doping and temperature", "of": {"carriers": "holes"}, "method": {"name": "Boltzmann equation at a constant relaxation time, on r²SCAN's bands with spin–orbit coupling and without rVV10", "program": "The DFT code and BoltzTraP2 26.3.1", "known_error": "In our tests on six undoped semimetals at 300 K, it had the wrong sign in four, and missed the measured coefficients by 9 to 177 μV/K. In later tests with the DFT code on ScAs and WSi₂, whose bands overlap by over 1 eV, it had the right signs, and missed their small coefficients by up to 7 μV/K. Our only test on a doped crystal whose bands overlap by over 0.1 eV in r²SCAN was Cu₃SbSe₄, which is really a semiconductor, and there it missed measured coefficients by up to 340 μV/K."}, "notes": ["BoltzTraP2 interpolated the bands from 31 k-points that symmetry leaves distinct, and misses further points near the edges by about 24 meV.", "Each mass is that of one parabolic band with as many holes and the same conductivity or Seebeck coefficient. Those are of the holes alone, and count the undoped crystal's own among them.", "While one sign of carrier conducts, the coefficient depends on how the relaxation time changes with energy, and not on its length. The second set of values has scattering in proportion to the density of states, which in doped crystals missed measurements by more, nearly always falling short, and sometimes had the wrong sign. Among undoped semimetals it had the measured sign in CoSi, NbP, NbAs, TaAs and ScAs, but on r²SCAN's bands not in Fe₂VAl.", "Doping only moves the Fermi level in the static crystal's bands, which is crude at 10²¹ per cm³. Phonon drag and polarons are left out, and whether the crystal can be so doped or so heated isn't calculated."], "caution": "Some of these results are doubtful; see the notes after them.", "values": {"seebeck_coefficient_microvolt_per_K": null}, "structure": {"cell": {"a": 4.237, "c": 87.811}, "sites": [["Bi", "2c", 0, 0, 0.0685], ["Bi", "2c", 0, 0, 0.1356], ["Bi", "2c", 0, 0, 0.3333], ["Bi", "2c", 0, 0, 0.4004], ["Bi", "2d", "1/3", "2/3", 0.0213], ["Bi", "2d", "1/3", "2/3", 0.0883], ["Bi", "2d", "1/3", "2/3", 0.2861], ["Bi", "2d", "1/3", "2/3", 0.3532], ["Bi", "2d", "1/3", "2/3", 0.4901], ["Bi", "2d", "1/3", "2/3", 0.5571], ["Bi", "2d", "1/3", "2/3", 0.7567], ["Bi", "2d", "1/3", "2/3", 0.8216], ["Se", "1a", 0, 0, 0], ["Se", "2c", 0, 0, 0.1954], ["Se", "2c", 0, 0, 0.265], ["Se", "2c", 0, 0, 0.4603], ["Se", "2d", "1/3", "2/3", 0.1567], ["Se", "2d", "1/3", "2/3", 0.2263], ["Se", "2d", "1/3", "2/3", 0.4217], ["Se", "2d", "1/3", "2/3", 0.6169], ["Se", "2d", "1/3", "2/3", 0.6964], ["Se", "2d", "1/3", "2/3", 0.8819], ["Se", "2d", "1/3", "2/3", 0.9614]], "relaxed_in": "r²SCAN+rVV10", "starting_structure": "a calculated one from the Materials Project"}, "ground_state": {"method": "r²SCAN+rVV10", "program": "dft", "energy_above_hull_meV_per_atom": 6, "magnetic_order": "none"}, "notes_on_the_results": {"notes": ["The interpolation misses further points near the edges by about 24 meV, which is more than our check allows. So the figures are only a guide, and aren't counted as this crystal's values.", "The undoped crystal's own electrons and holes change the coefficient by 10 μV/K or more up to 10²⁰ per cm³ at 300 K, up to 10²⁰ at 600 K and up to 10²¹ at 900 K, and the second set's often at heavier doping and lower temperature too. Those values, of which some even have their sign reversed, hang on the overlap, and on giving electrons and holes the same relaxation time. r²SCAN can close a real gap.", "The bands have an overlap of 0.48 eV, against an overlap of 0.12 eV without spin–orbit coupling. A narrow gap or an overlap can change much with the method, and these results with it.", "Within 0.3 eV of their top, the valence bands have maxima at A (one valley), at Γ (one valley, 0.03 eV lower) and at A (one valley, 0.09 eV lower). Valleys with a barrier of under 15 meV between them count as one.", "In so long a cell, one of the valleys that are listed at Γ and A may be only another's fold along c.", "If the real crystal has a gap, even HSE06 may leave it too narrow or closed, since the structure was relaxed without one, which can move the bonds that set it.", "The undoped values hang on the overlap, and the coefficient above all on the assumption that electrons and holes have the same relaxation time.", "The values without an axis are for grains of all orientations side by side. It can conduct under 5% as well along c as it does at best, so the coefficient there is of little use, and a few carriers of the other sign can set it.", "The highest power factor is sought among the dopings of 10¹⁷ to 10²¹ per cm³ that give the coefficient the carriers' own sign, and leave the Fermi level within 0.5 eV of the overlap. At 900 K it is still rising at one of those limits. At 300, 600 and 900 K its coefficient is under 100 μV/K in size, so the carriers' own conduction of heat would leave a poor thermoelectric.", "The remaining notes are on the crystal's structure and ground state.", "The ground state's bands, in r²SCAN+rVV10, touch or overlap only slightly, and that functional can close a real gap."]}, "run_times": {"this_property": ["r²SCAN single point (45 atoms, 27 k-points): 17 s on 16 vCPUs (Intel Xeon 6975P-C).", "r²SCAN single point (45 atoms, 144 k-points): 84 s on 16 vCPUs (Intel Xeon).", "r²SCAN single point with band energies, 3 runs (45 atoms, 81 k-points): from 1.7 min (bands at 23 k-points) to 2.2 min (bands at 21 k-points) on 16 vCPUs (Intel Xeon), summing to 5.8 min.", "r²SCAN+SOC single point with band energies, 2 runs (45 atoms, 100 k-points): 2.5 min (bands at 12 k-points) and 11 min (bands at 43 k-points) on 16 vCPUs.", "BoltzTraP2, band interpolation and Boltzmann transport (45 atoms, 41 bands, 31 irreducible k-points): 4 s on 4 vCPUs (AMD EPYC).", "BoltzTraP2, band interpolation and search for valleys (45 atoms, 41 bands, 31 irreducible k-points): 2 s on 4 vCPUs (AMD EPYC).", "Together these used 5.7 vCPU-hours."]}}